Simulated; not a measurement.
{"formula": "Ti2MnNi2Al5", "space_group": "P4/mbm", "property": "electric field gradients and quadrupole couplings", "method": {"name": "r²SCAN", "program": "our DFT code", "known_error": "In our tests on 74 crystals, none a known magnet or with a U, 83 quadrupole couplings lay typically 10% from the measured ones, but small ones can be far off, and in four salts with nearly degenerate d orbitals Fe's Mössbauer splittings were mostly 1.6 to 3 times too large."}, "notes": ["The gradients are for atoms at rest. Vzz is the tensor's principal value of largest size. A coupling is the size of eQVzz/h, for the isotope's tabulated quadrupole moment Q (Stone, IAEA, INDC(NDS)-0833, 2021). A site's number counts its element's sites in the structure's order.", "The gradient at Ni is less sure than the known error says. In our repeats of gradients over 0.3 × 10²¹ V/m² that passed our other checks, our DFT code's and VASP's sizes differed by over a quarter at 17 of 48 sites of Ni and 12 of 44 of Ir, against 4% of all others.", "The gradients are those of the magnetic state, whose order, uneven filling of the orbitals or slight distortion can give a site a gradient or an asymmetry that the structure's symmetry forbids. Where it makes a site's atoms differ, the largest is given. An NQR line leaves out the hyperfine field of that order, which would split it.", "The remaining notes are on the crystal's structure and ground state.", "r²SCAN can give a metal moments that are too large, or that the real one lacks, and can choose the wrong order."], "caution": "Some of these results are doubtful; see the notes after them.", "values": {"sites": {"Ti": {"Vzz_1e21_V_per_m2": -4.27, "asymmetry": 0.52, "isotope": "49Ti", "quadrupole_coupling_size_MHz": 25.5, "highest_NQR_line_MHz": 5.31}, "Mn": {"Vzz_1e21_V_per_m2": 1.26, "asymmetry": 0.0, "isotope": "55Mn", "quadrupole_coupling_size_MHz": 10.1, "highest_NQR_line_MHz": 3.02}, "Ni": {"Vzz_1e21_V_per_m2": 2.85, "asymmetry": 0.91, "isotope": "61Ni", "quadrupole_coupling_size_MHz": 11.2, "highest_NQR_line_MHz": 6.31}, "Al1": {"Vzz_1e21_V_per_m2": -2.18, "asymmetry": 0.18, "Vzz_axis": "along c", "isotope": "27Al", "quadrupole_coupling_size_MHz": 7.72, "highest_NQR_line_MHz": 2.3}, "Al2": {"Vzz_1e21_V_per_m2": -1.11, "asymmetry": 0.74, "Vzz_axis": "along c", "isotope": "27Al", "quadrupole_coupling_size_MHz": 3.93, "highest_NQR_line_MHz": 1.08}}}, "structure": {"cell": {"a": 8.658, "c": 3.829}, "sites": [["Ti", "4g", 0.1795, 0.6795, 0], ["Mn", "2a", 0, 0, 0], ["Ni", "4g", 0.3829, 0.8829, 0], ["Al", "2c", 0, 0.5, 0.5], ["Al", "8j", 0.0647, 0.2081, 0.5]], "relaxed_in": "r²SCAN", "starting_structure": "a calculated one from the Alexandria database"}, "ground_state": {"method": "r²SCAN", "program": "our DFT code", "energy_above_hull_meV_per_atom": 76, "magnetic_order": "antiferromagnetic", "kind_of_order_is_decided_in_this_method": false}, "notes_on_the_results": {"notes": ["By Löwdin's projections, Al1's p orbital along the axis of Vzz holds 0.99 electrons, and the two across it 0.81 each on average; Al2's p orbital along the axis of Vzz holds 0.97 electrons, and the two across it 0.80 each on average. These counts move charge from anions to cations, so they compare only between sites with like neighbours, and to about 0.03 electron. In our tests an imbalance of under 0.2 electron followed the gradient poorly.", "At Ti, Mn and Ni, a coarser mesh of k-points may change the gradient by up to a quarter, or by 0.04 × 10²¹ V/m² where it is small.", "Where the asymmetry is near 1, Vzz's sign and axis say little.", "The remaining notes are on the crystal's structure and ground state.", "The magnetic order is undecided, since the lowest states are too close to rank with confidence."]}, "run_times": {"this_property": ["Our DFT code, r²SCAN single point with electric field gradients, 2 runs (20 atoms, spin-polarised): 49 s (288 k-points) and 1.8 min (648 k-points) on 16 vCPUs (Intel Xeon).", "Our DFT code, r²SCAN single point (20 atoms, 320 k-points, spin-polarised): 57 s on 16 vCPUs (Intel Xeon).", "Together these used 57 vCPU-minutes."]}}